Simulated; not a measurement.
{"formula": "NaCePu2Se4", "space_group": "P2/m", "property": "relaxed structure and formation energy", "method": {"name": "r²SCAN+rVV10", "program": "dft", "known_error": "On compounds of Pa to Cm in our tests, with or without rVV10, it missed over 50 measured formation enthalpies by 0.07 to 0.08 eV per atom and 147 volumes by 2.2% on average."}, "notes": ["A learned potential took the relaxation's first steps, and DFT finished it. No distortion of lower symmetry was looked for, except any that an order of spins or orbitals brings, so the crystal may be unstable against one.", "The values with spin–orbit coupling rest on a further run, with no atom moved and the spins started along c. All the others leave it out. With Pa to Cm we haven't tested the coupling's effect on the formation energy against measurement, and it can differ much between functionals and between programs.", "The hull is built from a list of measured and predicted phases of these elements, in the same method. Most of those were relaxed by a learned potential and then loosely by DFT, which in a few left the potential's cell as it was.", "In our tests the cohesive energies of Th to Cm missed by up to 1 eV per atom.", "The density takes Pu's mass number as 244.", "The states at the Fermi level are averaged over about 0.1 eV.", "A label such as Pu1 counts that element's sites, in the structure's order.", "The formation energy is relative to bcc Na, fcc Ce, distorted δ-Pu (not its usual form, antiferromagnetic in r²SCAN+rVV10, unlike the real metal) and trigonal Se.", "Our list of phases has no other structure of this formula, so none was compared.", "r²SCAN leaves the 4f electron of trivalent Ce at the Fermi level, which can make an insulator a metal. A partly filled 4f shell has several states in r²SCAN, and a calculation can end in one that is up to 0.1 eV per atom above the lowest.", "A partly filled 5f shell has several states in r²SCAN, and a calculation can end in one that is up to 0.1 eV per atom above the lowest, with another gap and another ranking of the magnetic orders. In our tests, r²SCAN's volumes for metals with moments on plutonium ran from 6% too small to 10% too large.", "The moments on plutonium are the spins alone, without the orbital moment, which opposes the spin and is usually as large or larger. The real moments on plutonium, and their order, may be quite different, and in many such metals they vanish. With five 5f electrons plutonium's real moment is about 1 μB at most, and with six it is zero, so a larger spin here doesn't mean a larger real moment.", "Plutonium has no stable isotope, so this crystal is radioactive.", "DFT can miss strong correlation in the 5f bands of plutonium, so the real states at the Fermi level may be quite different.", "r²SCAN+rVV10 can give a metal moments that are too large, or that the real one lacks, and can choose the wrong order.", "The moment on Ce is the spin alone, without the orbital moment, which opposes the spin and is usually larger."], "values": {"formation_energy_eV_per_atom": -1.916, "energy_above_hull_meV_per_atom": 15, "cohesive_energy_eV_per_atom": 4.88, "band_gap_eV": 0.0, "states_at_fermi_level_per_eV_per_atom": 0.49, "unenhanced_sommerfeld_coefficient_mJ_per_K2_per_mol_of_atoms": 1.15, "density_g_per_cm3": 7.66, "volume_Å3_per_atom": 26.2, "magnetic_order": "antiferromagnetic", "kind_of_order_is_decided_in_this_method": true, "net_moment_μB_per_formula_unit": 0.0, "formation_energy_with_spin_orbit_eV_per_atom": -1.881, "band_gap_with_spin_orbit_eV": 0.0, "states_at_fermi_level_with_spin_orbit_per_eV_per_atom": 0.55, "dimensions_of_bonding": 3, "is_polar": false, "nearest_neighbours_Å": {"Na–Se": 2.96, "Pu–Se": 2.96, "Ce–Se": 2.98}, "neighbours": {"Na": "6 Se (2 at 2.96 and 4 at 2.98 Å) [NaSe₆ octahedron]", "Ce": "6 Se (2 at 2.98 and 4 at 2.99 Å) [CeSe₆ octahedron]", "Pu1": "6 Se at 2.96 Å [PuSe₆ octahedron]", "Pu2": "6 Se (4 at 2.96 and 2 at 2.97 Å) [PuSe₆ octahedron]", "Se1": "3 Pu (2 at 2.96 and 1 at 2.97 Å), 1 Na at 2.96 Å and 2 Ce at 2.99 Å", "Se2": "3 Pu at 2.96 Å, 1 Ce at 2.98 Å and 2 Na at 2.98 Å"}, "lowest_mixture_of_other_formulas": [{"formula": "PuSe", "space_group": "R-3m", "share_of_atoms": 0.5, "formation_energy_eV_per_atom": -1.914, "structure_is_from": "the Materials Project"}, {"formula": "NaCeSe2", "space_group": "R-3m", "share_of_atoms": 0.5, "formation_energy_eV_per_atom": -1.948, "structure_is_from": "the Materials Project"}], "energy_above_that_mixture_meV_per_atom": 15}, "structure": {"cell": {"a": 7.205, "b": 4.185, "c": 7.358, "beta": 109.13}, "sites": [["Na", "1a", 0, 0, 0], ["Ce", "1e", 0.5, 0.5, 0], ["Pu", "1f", 0, 0.5, 0.5], ["Pu", "1g", 0.5, 0, 0.5], ["Se", "2m", 0.2466, 0, 0.7476], ["Se", "2n", 0.251, 0.5, 0.2525]], "relaxed_in": "r²SCAN+rVV10", "before_relaxation": {"source": "a calculated one from the Alexandria database", "space_group": "P2/m", "cell": {"a": 7.259, "b": 4.194, "c": 7.278, "beta": 109.25}, "sites": [["Na", "1a", 0, 0, 0], ["Ce", "1e", 0.5, 0.5, 0], ["Pu", "1f", 0, 0.5, 0.5], ["Pu", "1g", 0.5, 0, 0.5], ["Se", "2m", 0.2482, 0, 0.7446], ["Se", "2n", 0.2549, 0.5, 0.2568]]}}, "notes_on_the_results": {"notes": ["Through its 6 Se, Na shares edges with 2 Na, 4 Ce and 6 Pu, and corners with 6 Pu. Through its 6 Se, Ce shares edges with 4 Na, 2 Ce and 6 Pu, and corners with 6 Pu. Through its 6 Se, Pu1 shares edges with 4 Na, 2 Ce and 6 Pu, and corners with 6 Ce. Through its 6 Se, Pu2 shares edges with 2 Na, 4 Ce and 6 Pu, and corners with 6 Na."]}, "run_times": {"relaxation_and_ground_state": ["The learned potential PET-OMat, first guess at the structure, which DFT may not use (8 atoms): 8 s on 4 vCPUs (Intel Xeon).", "r²SCAN+rVV10 single point (8 atoms, 54 k-points, spin-polarised): 2.0 min on 4 vCPUs (Intel Xeon).", "r²SCAN+rVV10 single point, 25 runs (spin-polarised): from 79 s (8 atoms, 240 k-points, light settings) to 35 min (16 atoms, 120 k-points, light settings) on 16 vCPUs, summing to 3.5 h.", "r²SCAN+rVV10 relaxation, 3 runs (spin-polarised): from 3.6 min (8 atoms, 200 k-points, 4 steps) to 8.6 min (16 atoms, 100 k-points, 5 steps) on 16 vCPUs (Intel Xeon), summing to 18 min.", "r²SCAN+rVV10 relaxation, 3 runs (16 atoms, spin-polarised): from 9.6 min (100 k-points, 4 steps) to 31 min (216 k-points, 2 steps) on 32 vCPUs, summing to 70 min.", "r²SCAN+rVV10 relaxation, with its SCF unconverged (16 atoms, 105 k-points, spin-polarised): 6.6 min on 16 vCPUs (Intel Xeon).", "r²SCAN+rVV10 single point with band energies (16 atoms, 216 k-points, bands at 183 k-points, spin-polarised): 13 min on 16 vCPUs (Intel Xeon).", "r²SCAN+rVV10 single point with density of states (16 atoms, 48 k-points, 384-point k-mesh for the density of states, spin-polarised): 3.5 min on 16 vCPUs (Intel Xeon).", "r²SCAN+rVV10+SOC single point with density of states (16 atoms, 48 k-points, 384-point k-mesh for the density of states): 87 min on 16 vCPUs (Intel Xeon).", "Together these used 127 vCPU-hours."]}}